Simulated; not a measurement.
{"material": "amorphous SiO₂/largely crystalline HfO₂ with an oxide layer of 75% Sm and 25% P", "family": "dipole layers between amorphous silica and largely crystalline hafnia", "design": {"dopant": "Sm", "codopant": "P", "share": 25}, "added_cations_1e14_per_cm2": {"P": 1.81, "Sm": 5.44}, "method": "Learned potentials made this structure. NEP89 quenched the two films, and PET-MAD relaxed them, and then, with every mass set to 25 u, melted the middle of the stack at 5000 K, held it at 3200 K for 4.5 ps, cooled it to 1400 K in 9 ps and then to 100 K, and relaxed it. r²SCAN in our DFT code at 500 eV (PAW, Γ point, dipole correction) then relaxed it for up to 12 steps, towards 0.12 eV/Å. Atoms tagged 0 stayed where the potentials put them, and those tagged 2 moved as one body. The undoped stacks' and crystalline oxides' values were calculated beforehand in our DFT code, with the same PAW files. A threshold shift is the vacuum step of a blank, which is the same stack with a layer of HfO₂, less this stack's. The learned potential is poor for open 4f shells, so it melted Y in place of Sm, and only the DFT relaxation tells the two apart. There Sm is trivalent, with its 4f electrons held in the core, so their levels are left out of the gap. In trials with P alone, no chain of bonds joined the silica to the hafnia in 3 of 16 cells. The shift of such a cell is that of two separate faces with the oxide between them, and not of a bonded gate stack.", "check_against_measurements": "This method missed its check: for six elements, differences between mean shifts were 0.32 V off, where 0.25 was allowed and predicting no change gives 0.44. That supports a large change's direction, and not its size. The other quantities are unchecked. No measured shift was compared for P. No measured shift was compared for Sm.", "limits": "There is no silicon channel, gate metal or fixed charge, and the layer was put at the interface by hand. The potentials have no explicit long-range electrostatics. PET-MAD's energies favour large dipoles more than r²SCAN's do, so it probably exaggerates differences between layers. The slab's free faces can set its gap. The melt's height is fixed by an assumed volume for each oxide, which the added thickness mostly repeats.", "note": "This is one small glass. Its step scatters from glass to glass by 0.6 to 1.2 V, depending on the layer, so only the mean of many is a prediction. A state's shares are as our DFT code divides it among the atoms, and another division would give other shares.", "caution": "Some of these results are doubtful; see the notes after them.", "zero_of_the_shifts": "The blank only adds HfO₂ to HfO₂, which should shift nothing, yet its vacuum step lies 0.26 ± 0.05 V from that of the stack with no layer, for an unknown cause. So the zero of these shifts is unsure by about that much, and those from the blank were mostly more negative than the measured ones.", "threshold_shift_of_all_cells_V": {"mean": -0.531, "standard_error": 0.08, "cells": 126, "mean_from_the_stack_with_no_layer": -0.278}, "r2SCAN": {"vacuum_step_hafnia_less_silica_eV": -1.376, "slab_gap_eV": 4.394, "highest_filled_state_shares": {"O": 0.95, "Si": 0.04, "Hf": 0.0, "Sm": 0.01, "P": 0.0}, "lowest_empty_state_shares": {"O": 0.4, "Si": 0.0, "Hf": 0.6, "Sm": 0.01, "P": 0.0}, "threshold_shift_V": -0.217, "largest_force_left_eV_per_angstrom": 0.125, "dopants": {"P": {"effective_coordination_number": 3.92, "oxygen_bond_angstrom": 1.543, "share_of_its_oxygens_on_Si": 0.0, "share_of_its_oxygens_on_Hf": 0.38}, "Sm": {"effective_coordination_number": 5.85, "oxygen_bond_angstrom": 2.355, "share_of_its_oxygens_on_Si": 0.28, "share_of_its_oxygens_on_Hf": 0.69}}, "Si_O_Si_bridges": 44, "oxygens_on_one_Si": 8, "O_O_bonds": 0}, "structure_from_the_learned_potentials": {"cell_angstrom": [10.5, 10.5, 30.0], "elements": "O O O Si O O Si O O Si Si Si O O Si Si O Si O Si O Si Si Si O O Si O Si O O O Si Si O O Si O O Si O O Si O O O O O O O O O O Si O Si Si O O Si O O O O O O O O Si O O O O O O O Hf Hf Hf Hf Hf Hf O Hf O Hf O O O O Hf O Hf O O O Hf O O Hf O O O O O O Hf Hf O O O O Hf Hf O O O O O O O O O O Hf O O O O O Hf Hf Hf Hf O Hf O Hf O O O O O Hf Sm O O O O Sm O Sm O O O Sm Sm O O O O P Sm P O O", "tags": "1001000010000011101111011111001000101000010000101111001100011000011101012112222121111112122211222211221111112121212121112122212122112222121212211111111111111111111111", "positions_angstrom": [[1.245, 10.273, 12.846], [1.394, 6.51, 7.596], [8.62, 4.161, 5.339], [0.569, 6.488, 11.082], [8.257, 10.079, 8.878], [5.277, 7.773, 5.81], [3.845, 8.242, 6.378], [9.301, 0.424, 6.777], [5.025, 8.316, 10.38], [4.896, 7.31, 9.089], [1.675, 0.043, 8.964], [8.517, 4.153, 8.467], [9.757, 8.275, 7.51], [2.667, 0.768, 7.927], [8.373, 9.865, 10.506], [7.086, 2.181, 11.184], [5.774, 2.416, 12.189], [6.628, 7.547, 6.664], [4.367, 5.912, 9.758], [2.57, 0.159, 12.013], [4.092, 2.178, 10.113], [4.221, 0.601, 16.223], [4.367, 3.67, 6.381], [4.635, 8.284, 11.972], [9.947, 9.893, 10.984], [8.2, 3.251, 11.772], [8.534, 4.822, 11.34], [0.708, 7.767, 12.058], [2.022, 5.938, 6.213], [6.277, 7.185, 8.231], [8.181, 1.388, 18.95], [3.202, 4.806, 6.247], [3.911, 0.792, 6.917], [8.727, 9.536, 7.428], [6.548, 2.586, 9.698], [3.847, 7.892, 7.982], [0.043, 9.259, 12.384], [3.892, 2.138, 5.959], [4.679, 3.568, 7.971], [0.535, 7.675, 8.316], [0.061, 2.708, 6.507], [7.472, 5.65, 12.206], [7.195, 4.681, 6.009], [7.486, 8.92, 6.596], [1.434, 8.998, 8.56], [0.747, 5.16, 5.497], [5.715, 8.382, 13.196], [3.81, 9.864, 6.136], [10.496, 7.032, 9.682], [7.637, 0.69, 11.183], [7.738, 8.526, 11.076], [3.18, 1.62, 12.442], [7.202, 4.192, 7.547], [10.064, 4.243, 6.158], [5.516, 1.19, 17.168], [3.554, 5.641, 11.153], [5.148, 2.332, 8.899], [7.341, 6.294, 5.948], [0.371, 0.977, 8.763], [4.203, 2.605, 11.669], [2.238, 0.144, 10.446], [2.702, 7.331, 5.624], [9.688, 4.899, 7.61], [8.979, 2.593, 8.583], [5.714, 4.137, 5.531], [1.976, 5.733, 10.875], [3.895, 4.192, 11.811], [8.223, 4.959, 9.789], [9.943, 1.676, 7.632], [3.96, 6.807, 12.21], [5.21, 1.019, 7.912], [3.669, 9.521, 12.28], [9.946, 0.782, 24.661], [5.36, 3.8, 18.768], [9.983, 1.854, 20.669], [1.196, 3.175, 22.645], [2.949, 4.592, 23.127], [1.196, 1.929, 24.233], [8.202, 7.174, 24.236], [3.192, 6.167, 17.775], [6.448, 4.593, 23.126], [8.237, 2.892, 20.556], [0.923, 4.017, 18.629], [8.24, 8.264, 20.626], [2.97, 3.938, 20.911], [5.427, 7.944, 15.283], [8.139, 4.153, 18.91], [8.208, 8.423, 22.654], [9.42, 9.035, 13.481], [1.198, 5.702, 22.846], [9.949, 9.838, 23.139], [1.2, 8.424, 22.653], [1.071, 3.249, 20.462], [9.868, 7.098, 20.259], [9.952, 8.47, 24.616], [2.948, 8.472, 24.609], [8.197, 1.927, 24.231], [2.946, 3.225, 24.602], [2.895, 0.417, 17.164], [4.908, 3.186, 16.888], [9.947, 3.223, 24.607], [4.697, 0.454, 22.843], [9.773, 9.647, 20.934], [6.501, 9.502, 20.991], [8.14, 9.16, 18.654], [2.925, 7.038, 20.734], [4.66, 7.982, 20.559], [6.523, 5.465, 19.318], [4.699, 5.706, 22.838], [3.224, 4.295, 17.097], [6.445, 3.223, 24.597], [1.495, 6.827, 18.516], [2.946, 9.84, 23.136], [2.896, 10.465, 19.17], [2.952, 6.029, 24.655], [9.927, 4.362, 20.994], [8.2, 0.45, 22.847], [3.942, 7.057, 16.2], [1.078, 9.473, 19.036], [4.561, 9.227, 18.975], [2.947, 0.784, 24.658], [10.217, 1.454, 17.35], [1.195, 0.452, 22.848], [4.695, 3.18, 22.643], [6.447, 9.841, 23.135], [1.528, 1.529, 19.328], [6.449, 6.03, 24.654], [6.658, 6.471, 14.704], [8.203, 3.175, 22.645], [8.2, 5.703, 22.843], [10.149, 0.506, 19.184], [4.801, 3.009, 20.592], [4.696, 1.93, 24.227], [4.7, 7.176, 24.233], [9.948, 6.028, 24.659], [9.949, 4.59, 23.131], [6.494, 1.863, 20.809], [1.199, 7.175, 24.238], [6.463, 4.38, 21.021], [6.45, 8.472, 24.607], [2.9, 9.569, 21.013], [4.698, 8.428, 22.651], [6.445, 0.783, 24.656], [1.225, 8.019, 20.457], [7.85, 7.682, 13.022], [9.381, 5.232, 14.236], [6.98, 8.495, 16.56], [4.681, 9.837, 15.401], [10.035, 5.346, 11.607], [1.566, 2.567, 16.977], [6.528, 3.781, 16.081], [6.241, 0.309, 19.258], [9.597, 4.502, 16.631], [4.77, 6.433, 18.939], [9.492, 7.783, 16.966], [7.228, 4.48, 14.09], [10.05, 5.754, 18.447], [0.833, 3.638, 15.1], [3.802, 2.062, 15.58], [8.859, 2.951, 14.911], [4.221, 1.401, 19.629], [9.897, 4.113, 15.131], [8.361, 2.68, 17.136], [8.126, 8.068, 17.486], [7.737, 6.742, 18.25], [6.57, 6.995, 20.656]]}, "structure_after_r2SCAN": {"cell_angstrom": [10.5, 10.5, 30.0], "elements": "O O O Si O O Si O O Si Si Si O O Si Si O Si O Si O Si Si Si O O Si O Si O O O Si Si O O Si O O Si O O Si O O O O O O O O O O Si O Si Si O O Si O O O O O O O O Si O O O O O O O Hf Hf Hf Hf Hf Hf O Hf O Hf O O O O Hf O Hf O O O Hf O O Hf O O O O O O Hf Hf O O O O Hf Hf O O O O O O O O O O Hf O O O O O Hf Hf Hf Hf O Hf O Hf O O O O O Hf Sm O O O O Sm O Sm O O O Sm Sm O O O O P Sm P O O", "tags": "1001000010000011101111011111001000101000010000101111001100011000011101012112222121111112122211222211221111112121212121112122212122112222121212211111111111111111111111", "positions_angstrom": [[1.225, 10.307, 12.861], [1.394, 6.51, 7.596], [8.62, 4.161, 5.339], [0.522, 6.519, 11.123], [8.257, 10.079, 8.878], [5.277, 7.773, 5.81], [3.845, 8.242, 6.378], [9.301, 0.424, 6.777], [5.024, 8.319, 10.373], [4.896, 7.31, 9.089], [1.675, 0.043, 8.964], [8.517, 4.153, 8.467], [9.757, 8.275, 7.51], [2.667, 0.768, 7.927], [8.353, 9.834, 10.515], [7.092, 2.154, 11.157], [5.759, 2.435, 12.166], [6.628, 7.547, 6.664], [4.294, 5.938, 9.773], [2.537, 0.196, 12.017], [4.071, 2.221, 10.099], [3.613, 0.199, 16.176], [4.367, 3.67, 6.381], [4.593, 8.313, 11.949], [9.917, 9.9, 11.01], [8.207, 3.215, 11.716], [8.454, 4.826, 11.38], [0.764, 7.822, 12.036], [2.022, 5.938, 6.213], [6.277, 7.185, 8.231], [7.485, 0.776, 18.919], [3.202, 4.806, 6.247], [3.911, 0.792, 6.917], [8.727, 9.536, 7.428], [6.546, 2.572, 9.686], [3.847, 7.892, 7.982], [0.032, 9.272, 12.405], [3.892, 2.138, 5.959], [4.679, 3.568, 7.971], [0.535, 7.675, 8.316], [0.061, 2.708, 6.507], [7.257, 5.563, 12.137], [7.195, 4.681, 6.009], [7.486, 8.92, 6.596], [1.434, 8.998, 8.56], [0.747, 5.16, 5.497], [5.64, 8.359, 13.186], [3.81, 9.864, 6.136], [10.512, 7.018, 9.685], [7.579, 0.648, 11.184], [7.738, 8.492, 11.109], [3.162, 1.661, 12.438], [7.202, 4.192, 7.547], [10.064, 4.243, 6.158], [4.913, 0.852, 17.062], [3.484, 5.661, 11.168], [5.148, 2.332, 8.899], [7.341, 6.294, 5.948], [0.371, 0.977, 8.763], [4.176, 2.632, 11.647], [2.208, 0.184, 10.451], [2.702, 7.331, 5.624], [9.688, 4.899, 7.61], [8.979, 2.593, 8.583], [5.714, 4.137, 5.531], [1.886, 5.65, 10.965], [3.925, 4.231, 11.856], [8.282, 4.956, 9.8], [9.943, 1.676, 7.632], [3.85, 6.859, 12.204], [5.21, 1.019, 7.912], [3.657, 9.574, 12.233], [9.236, 0.074, 24.618], [4.619, 3.194, 18.693], [9.264, 1.179, 20.633], [0.487, 2.467, 22.602], [2.239, 3.884, 23.083], [0.487, 1.222, 24.19], [7.492, 6.466, 24.193], [2.602, 5.879, 17.564], [5.739, 3.886, 23.082], [7.539, 2.253, 20.487], [0.282, 3.392, 18.629], [7.569, 7.581, 20.594], [2.258, 3.25, 20.905], [4.965, 7.661, 15.158], [7.434, 3.534, 18.792], [7.498, 7.716, 22.61], [9.434, 8.991, 13.508], [0.488, 4.995, 22.802], [9.24, 9.131, 23.096], [0.49, 7.716, 22.61], [0.363, 2.565, 20.428], [9.198, 6.429, 20.206], [9.243, 7.763, 24.572], [2.238, 7.765, 24.566], [7.488, 1.22, 24.188], [2.236, 2.517, 24.558], [2.342, -0.177, 17.126], [4.17, 2.862, 16.759], [9.237, 2.516, 24.563], [3.987, -0.254, 22.799], [9.094, 8.959, 20.927], [5.792, 8.807, 20.935], [7.659, 8.564, 18.653], [2.232, 6.374, 20.706], [3.962, 7.311, 20.512], [5.833, 4.831, 19.241], [3.99, 4.999, 22.795], [2.539, 4.028, 16.92], [5.736, 2.516, 24.554], [0.866, 6.299, 18.406], [2.236, 9.133, 23.092], [2.169, 9.832, 19.105], [2.243, 5.322, 24.611], [9.205, 3.671, 20.946], [7.49, -0.257, 22.804], [3.472, 6.735, 16.013], [0.366, 8.836, 18.976], [3.788, 8.519, 18.898], [2.238, 0.076, 24.614], [9.464, 0.739, 17.285], [0.486, -0.256, 22.805], [3.985, 2.473, 22.599], [5.738, 9.134, 23.091], [0.799, 0.876, 19.267], [5.74, 5.323, 24.61], [6.261, 6.263, 14.645], [7.494, 2.467, 22.602], [7.491, 4.996, 22.799], [9.417, -0.157, 19.129], [4.089, 2.379, 20.532], [3.986, 1.222, 24.184], [3.991, 6.469, 24.189], [9.239, 5.321, 24.615], [9.24, 3.882, 23.087], [5.782, 1.232, 20.756], [0.49, 6.468, 24.194], [5.758, 3.738, 20.946], [5.741, 7.765, 24.563], [2.186, 8.904, 20.954], [3.989, 7.721, 22.607], [5.736, 0.076, 24.612], [0.55, 7.379, 20.408], [7.794, 7.57, 13.113], [8.887, 4.642, 14.224], [6.313, 8.166, 16.651], [4.161, 9.532, 15.266], [9.869, 5.543, 11.759], [0.786, 1.987, 16.864], [5.779, 3.494, 15.96], [5.522, -0.338, 19.166], [9.178, 3.587, 16.504], [4.092, 5.812, 18.849], [8.75, 7.189, 16.766], [6.617, 4.207, 13.913], [9.406, 5.126, 18.302], [0.126, 2.73, 14.736], [3.046, 1.631, 15.588], [8.059, 2.384, 14.695], [3.492, 0.745, 19.627], [9.267, 3.349, 14.933], [7.523, 1.974, 16.978], [7.471, 7.532, 17.45], [7.016, 6.216, 18.178], [5.89, 6.323, 20.6]]}, "notes_on_the_results": {"known_limit": "Where our DFT code holds a lanthanide's 4f shell in the core, it uses pslibrary's PAW files with an added f projector. That projector was set by agreement with VASP, so a repeat in VASP isn't wholly independent. "}, "run_times": ["melt and quench of 2 cells with the learned potential PET-MAD, 64 runs (166 atoms): 2,978 to 6,451 s each on 4 vCPUs (AMD EPYC, Intel Xeon).", "r²SCAN relaxation in our DFT code, 128 runs (166 atoms): 169 to 1,270 s each on 16 vCPUs (AMD EPYC, Intel Xeon).", "HSE06 single point in our DFT code, 3 runs (166 atoms): 434 to 578 s each on 16 vCPUs (AMD EPYC)."]}